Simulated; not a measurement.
{"formula": "TiPdCu4", "space_group": "F-43m", "property": "orbital make-up of the electronic states", "method": {"name": "r²SCAN, with Löwdin's projections of the states", "program": "our DFT code", "known_error": "In our tests on 61 crystals, our DFT code and VASP agreed within 0.05 eV on a centre and 1 point on a share nine times in ten, but another choice of orbitals often changes a share by 10 to 60% of itself, and typically moves a centre by 0.1 eV, or by 0.3 for an early metal's d and 0.7 for a metal's p."}, "notes": ["Our DFT code projects the states on free atoms' orbitals, made orthogonal by Löwdin's method, and our own script averages over energy, so counts and shares are approximate.", "A shell's centre is the mean energy of the middle 80% of its filled states, over all its element's atoms, and its marks are the means around their 10% and 90% points. Its count includes its share of the bonds, so a formally empty shell has one too.", "Energies are from the Fermi level, and states are counted down to −12 eV, or −17 for Ti 3d. A shell may have gaps between its marks, so its centre is a mean and needn't be a level. Weight in a distant band can pull a mark far out, and the centre too.", "Densities of states are of both spins, and are converged to about 5%, except beside narrow peaks and in dips. Those at the Fermi level are averaged over about 0.1 eV, so beside a steep edge they take in its tail.", "The rest of the states lies in shells that aren't named, such as most elements' outer s, or in no orbital, as between the atoms. Most metals' empty p shells aren't projected on, so their neighbours' counts and shares take in part of that weight."], "structure": {"cell": {"a": 6.734}, "sites": [["Ti", "4a", 0, 0, 0], ["Pd", "4c", 0.25, 0.25, 0.25], ["Cu", "16e", 0.6248, 0.6248, 0.6248]], "relaxed_in": "r²SCAN", "starting_structure": "a calculated one from the Alexandria database"}, "values": {"filled_shells": {"Ti 3d": {"electrons_per_atom": 2.9, "centre_eV": -1.97, "lower_mark_eV": -4.9, "upper_mark_eV": -0.2}, "Pd 4d": {"electrons_per_atom": 9.4, "centre_eV": -3.17, "lower_mark_eV": -5.0, "upper_mark_eV": -1.7}, "Cu 3d": {"electrons_per_atom": 9.7, "centre_eV": -3.24, "lower_mark_eV": -4.8, "upper_mark_eV": -1.9}}, "states_at_the_fermi_level_per_eV_per_atom": 0.33, "mean_states_per_eV_per_atom_in_ranges_from_the_fermi_level": {"−1.5 to 0 eV": 0.48, "−0.3 to 0 eV": 0.6, "0 to 0.3 eV": 0.41, "0 to 1.5 eV": 0.74}, "shares_at_the_fermi_level_percent": {"Ti 3d": 32, "Cu 3d": 24, "Pd 4d": 5, "the rest": 39}, "states_at_the_fermi_level_per_eV_per_atom_of_its_element": {"Ti 3d": 0.63, "Pd 4d": 0.092, "Cu 3d": 0.12}}, "ground_state": {"method": "r²SCAN", "program": "our DFT code", "energy_above_hull_meV_per_atom": 16, "magnetic_order": "none"}, "notes_on_the_results": {"notes": ["Within 1.5 eV of the Fermi level the density of states, per eV and atom and averaged over about 0.1 eV, is highest (1.95) at +1.05 eV. It stays above half of that from +0.93 to +1.23 eV. Within 1.5 eV of the Fermi level it is lowest (0.12) at +0.70 eV."]}, "run_times": {"this_property": ["Our DFT code, r²SCAN single point with density of states (6 atoms, 9×9×9 k-mesh, 17×17×17 k-mesh for the density of states): 35 s on 4 vCPUs (AMD EPYC)."]}}